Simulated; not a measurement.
{"formula": "Ca2P2O7·2H2O", "space_group": "P-1", "property": "infrared spectrum", "method": {"name": "r²SCAN, from the harmonic vibrations at Γ and the Born charges", "program": "dft", "known_error": "In our tests of r²SCAN on 200 measured infrared and Raman lines of 41 crystals, half of the frequencies were within 1.6% and nine in ten within 7%, soft ones worst, but no intensity was compared with a measurement."}, "notes": ["By symmetry, the optical modes are 51Ag, seen in Raman spectra alone; and 48Au, seen in infrared spectra alone.", "Only a few kinds of bond are examined in naming a mode's motion, so it may also stretch others.", "The lines are at their harmonic, transverse frequencies. Stability away from Γ wasn't calculated. Intensities are areas, averaged over directions and for a mole of the formula as it's written. A relative one has the largest as 100, and is null where symmetry forbids the line. Only the main shares of the kinetic energy are given.", "Harmonic stretches of bonds to H lie several per cent above the real ones.", "The remaining notes are on the crystal's structure and ground state.", "The gap in r²SCAN is typically 20 to 30% too narrow, by our tests."], "caution": "Some of these results are doubtful; see the notes after them.", "structure": {"cell": {"a": 6.679, "b": 7.322, "c": 8.213, "alpha": 85.09, "beta": 77.26, "gamma": 72.56}, "sites": [["Ca", "2i", 0.1905, 0.2523, 0.0057], ["Ca", "2i", 0.2384, 0.6404, 0.2565], ["H", "2i", 0.1646, 0.2729, 0.5224], ["H", "2i", 0.1919, 0.0893, 0.6356], ["H", "2i", 0.1735, 0.0533, 0.3544], ["H", "2i", 0.3995, 0.9863, 0.2432], ["P", "2i", 0.2406, 0.5078, 0.6864], ["P", "2i", 0.3334, 0.7879, 0.8534], ["O", "2i", 0.0222, 0.5118, 0.7992], ["O", "2i", 0.101, 0.1673, 0.5615], ["O", "2i", 0.1588, 0.7605, -0.0008], ["O", "2i", 0.2483, 0.9996, 0.2444], ["O", "2i", 0.248, 0.4783, 0.5061], ["O", "2i", 0.2762, 0.7165, 0.6919], ["O", "2i", 0.3221, 0.9975, 0.8152], ["O", "2i", 0.4108, 0.3627, 0.7637], ["O", "2i", 0.4427, 0.3306, 0.1296]], "relaxed_in": "r²SCAN", "starting_structure": "a measured one from the Crystallography Open Database"}, "values": {"infrared_active_lines": 48, "strongest_line_cm-1": 3441, "its_intensity_km_per_mol": 1552, "total_intensity_km_per_mol": 12959, "highest_polar_longitudinal_frequency_cm-1": 3493, "lines": [{"frequency_cm-1": 89, "symmetry": "Ag", "relative_intensity": null, "raman_active": true, "kinetic_energy": "O 52%, Ca 25%, P 22%"}, {"frequency_cm-1": 106, "symmetry": "Ag", "relative_intensity": null, "raman_active": true, "kinetic_energy": "O 66%, Ca 24%"}, {"frequency_cm-1": 116, "symmetry": "Ag", "relative_intensity": null, "raman_active": true, "kinetic_energy": "O 77%, P 18%"}, {"frequency_cm-1": 127, "symmetry": "Ag", "relative_intensity": null, "raman_active": true, "kinetic_energy": "O 50%, Ca 32%, P 17%"}, {"frequency_cm-1": 128, "symmetry": "Au", "relative_intensity": 2, "raman_active": false, "kinetic_energy": "O 70%, Ca 17%"}, {"frequency_cm-1": 129, "symmetry": "Ag", "relative_intensity": null, "raman_active": true, "kinetic_energy": "O 47%, Ca 43%"}, {"frequency_cm-1": 132, "symmetry": "Au", "relative_intensity": 2, "raman_active": false, "kinetic_energy": "O 76%", "motion": "turns P₂O₇ groups"}, {"frequency_cm-1": 142, "symmetry": "Ag", "relative_intensity": null, "raman_active": true, "kinetic_energy": "O 59%, Ca 31%"}, {"frequency_cm-1": 146, "symmetry": "Au", "relative_intensity": 2, "raman_active": false, "kinetic_energy": "O 51%, Ca 43%"}, {"frequency_cm-1": 151, "symmetry": "Au", "relative_intensity": 1, "raman_active": false, "kinetic_energy": "O 86%"}, {"frequency_cm-1": 154, "symmetry": "Ag", "relative_intensity": null, "raman_active": true, "kinetic_energy": "O 52%, Ca 31%, P 17%"}, {"frequency_cm-1": 157, "symmetry": "Ag", "relative_intensity": null, "raman_active": true, "kinetic_energy": "O 48%, Ca 38%"}, {"frequency_cm-1": 162, "symmetry": "Au", "relative_intensity": 8, "raman_active": false, "kinetic_energy": "O 54%, Ca 33%"}, {"frequency_cm-1": 169, "symmetry": "Ag", "relative_intensity": null, "raman_active": true, "kinetic_energy": "O 83%"}, {"frequency_cm-1": 176, "symmetry": "Ag", "relative_intensity": null, "raman_active": true, "kinetic_energy": "O 75%, Ca 18%", "motion": "shifts H₂O groups"}, {"frequency_cm-1": 177, "symmetry": "Au", "relative_intensity": 4, "raman_active": false, "kinetic_energy": "O 63%, Ca 27%"}, {"frequency_cm-1": 186, "symmetry": "Au", "relative_intensity": 3, "raman_active": false, "kinetic_energy": "O 66%, Ca 28%"}, {"frequency_cm-1": 192, "symmetry": "Ag", "relative_intensity": null, "raman_active": true, "kinetic_energy": "O 71%, Ca 19%"}, {"frequency_cm-1": 197, "symmetry": "Au", "relative_intensity": 0, "raman_active": false, "kinetic_energy": "O 82%"}, {"frequency_cm-1": 204, "symmetry": "Au", "relative_intensity": 4, "raman_active": false, "kinetic_energy": "O 68%, Ca 22%"}, {"frequency_cm-1": 206, "symmetry": "Ag", "relative_intensity": null, "raman_active": true, "kinetic_energy": "O 75%, Ca 19%"}, {"frequency_cm-1": 207, "symmetry": "Au", "relative_intensity": 0, "raman_active": false, "kinetic_energy": "O 58%, Ca 37%"}, {"frequency_cm-1": 209, "symmetry": "Ag", "relative_intensity": null, "raman_active": true, "kinetic_energy": "O 49%, Ca 44%"}, {"frequency_cm-1": 218, "symmetry": "Ag", "relative_intensity": null, "raman_active": true, "kinetic_energy": "O 73%, Ca 16%", "motion": "shifts H₂O groups"}, {"frequency_cm-1": 222, "symmetry": "Au", "relative_intensity": 7, "raman_active": false, "kinetic_energy": "O 50%, Ca 42%"}, {"frequency_cm-1": 222, "symmetry": "Ag", "relative_intensity": null, "raman_active": true, "kinetic_energy": "O 64%, Ca 28%"}, {"frequency_cm-1": 225, "symmetry": "Au", "relative_intensity": 3, "raman_active": false, "kinetic_energy": "O 71%, Ca 19%"}, {"frequency_cm-1": 243, "symmetry": "Au", "relative_intensity": 6, "raman_active": false, "kinetic_energy": "O 65%, Ca 25%"}, {"frequency_cm-1": 245, "symmetry": "Ag", "relative_intensity": null, "raman_active": true, "kinetic_energy": "O 67%, Ca 25%"}, {"frequency_cm-1": 253, "symmetry": "Au", "relative_intensity": 9, "raman_active": false, "kinetic_energy": "O 60%, Ca 32%"}, {"frequency_cm-1": 261, "symmetry": "Ag", "relative_intensity": null, "raman_active": true, "kinetic_energy": "Ca 47%, O 45%"}, {"frequency_cm-1": 261, "symmetry": "Au", "relative_intensity": 13, "raman_active": false, "kinetic_energy": "O 69%, Ca 18%"}, {"frequency_cm-1": 265, "symmetry": "Ag", "relative_intensity": null, "raman_active": true, "kinetic_energy": "O 77%", "motion": "shifts H₂O groups"}, {"frequency_cm-1": 271, "symmetry": "Ag", "relative_intensity": null, "raman_active": true, "kinetic_energy": "Ca 48%, O 45%"}, {"frequency_cm-1": 278, "symmetry": "Au", "relative_intensity": 15, "raman_active": false, "kinetic_energy": "Ca 56%, O 37%"}, {"frequency_cm-1": 279, "symmetry": "Ag", "relative_intensity": null, "raman_active": true, "kinetic_energy": "O 59%, Ca 34%"}, {"frequency_cm-1": 284, "symmetry": "Au", "relative_intensity": 1, "raman_active": false, "kinetic_energy": "O 65%, Ca 26%"}, {"frequency_cm-1": 293, "symmetry": "Au", "relative_intensity": 8, "raman_active": false, "kinetic_energy": "O 55%, Ca 38%"}, {"frequency_cm-1": 296, "symmetry": "Ag", "relative_intensity": null, "raman_active": true, "kinetic_energy": "O 55%, Ca 36%"}, {"frequency_cm-1": 341, "symmetry": "Au", "relative_intensity": 5, "raman_active": false, "kinetic_energy": "O 87%", "motion": "bends P₂O₇ groups"}, {"frequency_cm-1": 347, "symmetry": "Ag", "relative_intensity": null, "raman_active": true, "kinetic_energy": "O 90%", "motion": "bends P₂O₇ groups"}, {"frequency_cm-1": 366, "symmetry": "Ag", "relative_intensity": null, "raman_active": true, "kinetic_energy": "O 86%", "motion": "bends P₂O₇ groups"}, {"frequency_cm-1": 366, "symmetry": "Au", "relative_intensity": 0, "raman_active": false, "kinetic_energy": "O 87%", "motion": "bends P₂O₇ groups"}, {"frequency_cm-1": 379, "symmetry": "Ag", "relative_intensity": null, "raman_active": true, "kinetic_energy": "O 86%", "motion": "bends P₂O₇ groups"}, {"frequency_cm-1": 383, "symmetry": "Au", "relative_intensity": 3, "raman_active": false, "kinetic_energy": "O 84%", "motion": "bends P₂O₇ groups"}, {"frequency_cm-1": 433, "symmetry": "Ag", "relative_intensity": null, "raman_active": true, "kinetic_energy": "O 92%", "motion": "bends P₂O₇ groups"}, {"frequency_cm-1": 434, "symmetry": "Au", "relative_intensity": 1, "raman_active": false, "kinetic_energy": "O 94%", "motion": "bends P₂O₇ groups"}, {"frequency_cm-1": 492, "symmetry": "Ag", "relative_intensity": null, "raman_active": true, "kinetic_energy": "O 82%", "motion": "bends P₂O₇ groups"}, {"frequency_cm-1": 497, "symmetry": "Au", "relative_intensity": 13, "raman_active": false, "kinetic_energy": "O 78%, P 20%", "motion": "bends P₂O₇ groups"}, {"frequency_cm-1": 503, "symmetry": "Au", "relative_intensity": 4, "raman_active": false, "kinetic_energy": "O 75%, P 22%", "motion": "bends P₂O₇ groups"}, {"frequency_cm-1": 513, "symmetry": "Ag", "relative_intensity": null, "raman_active": true, "kinetic_energy": "O 72%, P 22%", "motion": "bends P₂O₇ groups"}, {"frequency_cm-1": 527, "symmetry": "Au", "relative_intensity": 15, "raman_active": false, "kinetic_energy": "O 74%, P 20%", "motion": "bends P₂O₇ groups"}, {"frequency_cm-1": 531, "symmetry": "Ag", "relative_intensity": null, "raman_active": true, "kinetic_energy": "O 77%, P 17%", "motion": "bends P₂O₇ groups"}, {"frequency_cm-1": 553, "symmetry": "Au", "relative_intensity": 26, "raman_active": false, "kinetic_energy": "O 66%, P 31%", "motion": "bends P₂O₇ groups"}, {"frequency_cm-1": 554, "symmetry": "Ag", "relative_intensity": null, "raman_active": true, "kinetic_energy": "O 62%, P 35%", "motion": "bends P₂O₇ groups"}, {"frequency_cm-1": 564, "symmetry": "Au", "relative_intensity": 17, "raman_active": false, "kinetic_energy": "O 74%, P 22%", "motion": "bends P₂O₇ groups"}, {"frequency_cm-1": 583, "symmetry": "Ag", "relative_intensity": null, "raman_active": true, "kinetic_energy": "O 81%, P 17%", "motion": "bends P₂O₇ groups"}, {"frequency_cm-1": 595, "symmetry": "Au", "relative_intensity": 7, "raman_active": false, "kinetic_energy": "H 92%", "motion": "turns H₂O groups"}, {"frequency_cm-1": 600, "symmetry": "Ag", "relative_intensity": null, "raman_active": true, "kinetic_energy": "H 76%, O 18%", "motion": "turns H₂O groups"}, {"frequency_cm-1": 602, "symmetry": "Au", "relative_intensity": 0, "raman_active": false, "kinetic_energy": "O 68%, P 19%", "motion": "bends P₂O₇ groups"}, {"frequency_cm-1": 613, "symmetry": "Ag", "relative_intensity": null, "raman_active": true, "kinetic_energy": "O 61%, P 21%, H 17%", "motion": "bends P₂O₇ groups"}, {"frequency_cm-1": 633, "symmetry": "Ag", "relative_intensity": null, "raman_active": true, "kinetic_energy": "H 87%", "motion": "turns H₂O groups"}, {"frequency_cm-1": 652, "symmetry": "Au", "relative_intensity": 6, "raman_active": false, "kinetic_energy": "H 82%", "motion": "turns H₂O groups"}, {"frequency_cm-1": 734, "symmetry": "Au", "relative_intensity": 10, "raman_active": false, "kinetic_energy": "H 83%", "motion": "turns H₂O groups"}, {"frequency_cm-1": 752, "symmetry": "Ag", "relative_intensity": null, "raman_active": true, "kinetic_energy": "H 39%, O 38%, P 23%"}, {"frequency_cm-1": 754, "symmetry": "Au", "relative_intensity": 3, "raman_active": false, "kinetic_energy": "O 47%, P 32%, H 21%", "motion": "stretches P–O symmetrically"}, {"frequency_cm-1": 765, "symmetry": "Ag", "relative_intensity": null, "raman_active": true, "kinetic_energy": "H 63%, O 25%", "motion": "turns H₂O groups"}, {"frequency_cm-1": 795, "symmetry": "Ag", "relative_intensity": null, "raman_active": true, "kinetic_energy": "H 88%", "motion": "turns H₂O groups"}, {"frequency_cm-1": 802, "symmetry": "Au", "relative_intensity": 29, "raman_active": false, "kinetic_energy": "H 85%", "motion": "turns H₂O groups"}, {"frequency_cm-1": 850, "symmetry": "Au", "relative_intensity": 23, "raman_active": false, "kinetic_energy": "H 83%", "motion": "turns H₂O groups"}, {"frequency_cm-1": 869, "symmetry": "Ag", "relative_intensity": null, "raman_active": true, "kinetic_energy": "H 87%", "motion": "turns H₂O groups"}, {"frequency_cm-1": 892, "symmetry": "Ag", "relative_intensity": null, "raman_active": true, "kinetic_energy": "O 71%, P 19%", "motion": "stretches P–O antisymmetrically"}, {"frequency_cm-1": 894, "symmetry": "Au", "relative_intensity": 55, "raman_active": false, "kinetic_energy": "O 72%, P 21%", "motion": "stretches P–O antisymmetrically"}, {"frequency_cm-1": 964, "symmetry": "Ag", "relative_intensity": null, "raman_active": true, "kinetic_energy": "H 63%, O 32%", "motion": "turns H₂O groups"}, {"frequency_cm-1": 967, "symmetry": "Au", "relative_intensity": 9, "raman_active": false, "kinetic_energy": "H 87%", "motion": "turns H₂O groups"}, {"frequency_cm-1": 984, "symmetry": "Au", "relative_intensity": 4, "raman_active": false, "kinetic_energy": "O 92%", "motion": "stretches P–O"}, {"frequency_cm-1": 989, "symmetry": "Ag", "relative_intensity": null, "raman_active": true, "kinetic_energy": "O 73%, H 26%", "motion": "stretches P–O"}, {"frequency_cm-1": 1028, "symmetry": "Au", "relative_intensity": 34, "raman_active": false, "kinetic_energy": "O 71%, P 27%", "motion": "stretches P–O"}, {"frequency_cm-1": 1047, "symmetry": "Ag", "relative_intensity": null, "raman_active": true, "kinetic_energy": "O 75%, P 23%", "motion": "stretches P–O symmetrically"}, {"frequency_cm-1": 1079, "symmetry": "Ag", "relative_intensity": null, "raman_active": true, "kinetic_energy": "O 60%, P 38%", "motion": "stretches P–O antisymmetrically"}, {"frequency_cm-1": 1080, "symmetry": "Au", "relative_intensity": 55, "raman_active": false, "kinetic_energy": "O 64%, P 33%", "motion": "stretches P–O"}, {"frequency_cm-1": 1108, "symmetry": "Ag", "relative_intensity": null, "raman_active": true, "kinetic_energy": "O 56%, P 43%", "motion": "stretches P–O antisymmetrically"}, {"frequency_cm-1": 1120, "symmetry": "Au", "relative_intensity": 51, "raman_active": false, "kinetic_energy": "O 56%, P 42%", "motion": "stretches P–O antisymmetrically"}, {"frequency_cm-1": 1122, "symmetry": "Ag", "relative_intensity": null, "raman_active": true, "kinetic_energy": "O 56%, P 44%", "motion": "stretches P–O antisymmetrically"}, {"frequency_cm-1": 1125, "symmetry": "Au", "relative_intensity": 24, "raman_active": false, "kinetic_energy": "O 56%, P 43%", "motion": "stretches P–O antisymmetrically"}, {"frequency_cm-1": 1179, "symmetry": "Ag", "relative_intensity": null, "raman_active": true, "kinetic_energy": "O 54%, P 45%", "motion": "stretches P–O antisymmetrically"}, {"frequency_cm-1": 1183, "symmetry": "Au", "relative_intensity": 47, "raman_active": false, "kinetic_energy": "O 57%, P 43%", "motion": "stretches P–O antisymmetrically"}, {"frequency_cm-1": 1665, "symmetry": "Au", "relative_intensity": 13, "raman_active": false, "kinetic_energy": "H 93%", "motion": "bends H₂O groups"}, {"frequency_cm-1": 1668, "symmetry": "Ag", "relative_intensity": null, "raman_active": true, "kinetic_energy": "H 94%", "motion": "bends H₂O groups"}, {"frequency_cm-1": 1689, "symmetry": "Ag", "relative_intensity": null, "raman_active": true, "kinetic_energy": "H 94%", "motion": "bends H₂O groups"}, {"frequency_cm-1": 1691, "symmetry": "Au", "relative_intensity": 3, "raman_active": false, "kinetic_energy": "H 94%", "motion": "bends H₂O groups"}, {"frequency_cm-1": 3291, "symmetry": "Au", "relative_intensity": 84, "raman_active": false, "kinetic_energy": "H 94%", "motion": "stretches O–H"}, {"frequency_cm-1": 3294, "symmetry": "Ag", "relative_intensity": null, "raman_active": true, "kinetic_energy": "H 94%", "motion": "stretches O–H"}, {"frequency_cm-1": 3406, "symmetry": "Ag", "relative_intensity": null, "raman_active": true, "kinetic_energy": "H 94%", "motion": "stretches O–H"}, {"frequency_cm-1": 3408, "symmetry": "Au", "relative_intensity": 65, "raman_active": false, "kinetic_energy": "H 95%", "motion": "stretches O–H"}, {"frequency_cm-1": 3425, "symmetry": "Ag", "relative_intensity": null, "raman_active": true, "kinetic_energy": "H 95%", "motion": "stretches O–H"}, {"frequency_cm-1": 3441, "symmetry": "Au", "relative_intensity": 100, "raman_active": false, "kinetic_energy": "H 93%", "motion": "stretches O–H antisymmetrically"}, {"frequency_cm-1": 3482, "symmetry": "Au", "relative_intensity": 41, "raman_active": false, "kinetic_energy": "H 95%", "motion": "stretches O–H"}, {"frequency_cm-1": 3494, "symmetry": "Ag", "relative_intensity": null, "raman_active": true, "kinetic_energy": "H 94%", "motion": "stretches O–H"}]}, "ground_state": {"method": "r²SCAN", "program": "dft", "energy_above_hull_meV_per_atom": 6, "magnetic_order": "none"}, "notes_on_the_results": {"notes": ["The second strongest line, at 3291 cm⁻¹, is 84% as strong as the strongest, so a small error could make them change places.", "The Born charges, as means over directions and each element's atoms, are 2.42 for Ca, 0.59 for H, 3.34 for P and −1.54 for O. A line's dipole needn't follow from the mean Born charges, since their principal values run from 0.24 to 1.18 for H and from −2.93 to −0.90 for O."]}, "run_times": {"this_property": ["r²SCAN DFPT Γ-point phonons, permittivity and Born charges with their ground state (34 atoms, 32 k-points, further k-points of its own for the field's response): 59 s on 16 vCPUs (AMD EPYC)."]}}